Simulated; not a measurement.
{"formula": "Zr2IrPdCu2Al2", "space_group": "P-4m2", "property": "optical response and colour of a metal", "method": {"name": "r²SCAN", "program": "dft", "known_error": "In our tests on 21 metals, its reflectance near 633 nm missed the measured one by 4 percentage points in the median, but by 19 to 28 in copper, TiN and AuAl₂, and in an earlier test by 38 in VN."}, "notes": ["The spectrum is that of independent particles, without local fields or spin–orbit coupling. The free electrons' damping isn't calculated, but taken as 0.1 eV. The transitions between bands are smeared by 0.1 eV, and their lifetimes, which would smooth peaks and dips, are left out.", "A reflectance is a flat surface's at normal incidence, and the colour is that of its mirror reflection in daylight. They and ε are means over polarisations. The film is free-standing and has that mean ε, and the sunlight is AM1.5G. The sphere is far smaller than the wavelength, and a value for a range is a mean over photon energy. The dip is the lowest clear local minimum from 390 to 750 nm, and its place is only rough.", "r²SCAN puts the filled d bands of Cu too high, so any transitions from them begin too low, in a true metal by some tenths of an eV.", "The lowest plasmon is taken as the first energy at which ε₁ rises through zero with an ε₂ under 2, or under 5 if that zero is sharp. The strongest peak of energy loss can lie far higher. Over 8 eV ε₁ often grazes zero, so the plasmon can be many eV wide, and another zero could have counted. Its energy hasn't been tested against measurement."], "structure": {"cell": {"a": 4.459, "c": 6.31}, "sites": [["Zr", "2g", 0, 0.5, 0.2479], ["Ir", "1a", 0, 0, 0], ["Pd", "1c", 0.5, 0.5, 0.5], ["Cu", "1b", 0.5, 0.5, 0], ["Cu", "1d", 0, 0, 0.5], ["Al", "2g", 0, 0.5, 0.7543]], "relaxed_in": "r²SCAN", "starting_structure": "a calculated one from the Open Quantum Materials Database"}, "values": {"unscreened_plasma_energy_of_free_electrons_eV": 3.56, "polarisation_of_plasmon_and_onset": "none, as they are those of the mean ε", "lowest_plasmon_eV": 15.24, "interband_onset_eV": null, "reflectance_percent": {"450 nm": 43, "550 nm": 47, "633 nm": 40, "650 nm": 41}, "permittivity_at_633_nm": {"ε1": 5.9, "ε2": 12}, "dip_in_reflectance": {"wavelength_nm": 620, "reflectance_percent": 40}, "interband_ε2": {"0.5 eV": 14, "0.75 eV": 13, "1 eV": 29, "1.25 eV": 38, "1.5 eV": 22, "2 eV": 12, "3 eV": 13, "5 eV": 14}, "colour_CIELAB": {"L*": 73, "a*": -7, "b*": 1, "C*": 7}, "sunlight_absorbed_by_an_opaque_piece_percent": 49, "daylight_through_a_10_nm_film_percent": 27, "width_of_hyperbolic_range_eV": 0.0, "absorption_of_a_small_sphere_in_water_um2_per_um3": {"400 to 700 nm": 13, "700 to 1350 nm": 5.6}, "mean_interband_ε2_from_800_to_2500_nm": 24}, "ground_state": {"method": "r²SCAN", "program": "dft", "energy_above_hull_meV_per_atom": 76, "magnetic_order": "none"}, "notes_on_the_results": {"notes": ["The free electrons' plasma energy is 3.56 eV (3.5 across c and 3.6 along c). The mean ε₁ first rises through zero at 0.67 eV, but with an ε₂ of 15 that is too damped to count as a plasmon. The lowest zero that is sharp, or has little loss, is the plasmon at 15.24 eV.", "Up to 8 eV, the mean ε₂ of the transitions between bands has local peaks of 40 at 1.2 eV, 19 at 2.4 eV and 14 at 5.0 eV. It is already over 1 at 0.3 eV, the lowest energy that is looked at, so no onset is given. A clear window, in which it stays under 1 just above the plasmon, is looked for only where the plasmon lies under 5 eV.", "At 633 nm, depending on the polarisation, it reflects 39% across c and 42% along c, a contrast of 3 points.", "Between 0.5 and 5 eV, a small sphere of it in water absorbs with its most prominent peak at 1.83 eV, where its cross-section for each volume is 12 μm² per μm³ and ε is 2.9 + 13i. By 5 eV that cross-section has risen further, to 34. The sphere's plasmon needs ε₁ near −3.5 and a small ε₂.", "From 1.27 eV to 1.32 eV, ε₁ is negative for one polarisation and positive for another. But to count as hyperbolic it has to be larger in size than ε₂ in both, and no such range is 0.05 eV wide. Within that stretch it comes nearest at 1.28 eV, where ε is −1.5 + 36i across c and 1.7 + 36i along c."]}, "run_times": {"this_property": ["r²SCAN single point with independent-particle optics (8 atoms, 490 k-points, 245-point k-mesh for the optics, 112 bands, k·p interpolation between the k-points): 67 s on 4 vCPUs (AMD EPYC)."]}}